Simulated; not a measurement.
{"formula": "Cs2UO2(P2O7)", "space_group": "Pmmn", "property": "spin–orbit splittings at the band edges", "method": {"name": "r²SCAN with spin–orbit coupling", "program": "dft", "known_error": "In our tests on 11 semiconductors with no atom heavier than tellurium, r²SCAN's split-off energies were typically 5% under the measured ones (in Carrier and Wei, arXiv:cond-mat/0403409), while its gaps are usually too narrow, and its spin splittings have had only one test against measurement (Sakano et al., arXiv:1205.3005)."}, "notes": ["The bands, and so the gap, were made self-consistent with spin–orbit coupling, with no atom moved.", "The crystal has an inversion, which with time reversal keeps every level twofold, so no band's spins are split.", "The remaining notes are on the crystal's structure and ground state.", "Where empty 5f levels set the gap, that in r²SCAN can be far narrower than a hybrid functional's, and we haven't tested it against measurement.", "With spin–orbit coupling a gap in r²SCAN is usually too narrow, so it needn't be nearer the real one than the gap without."], "caution": "Some of these results are doubtful; see the notes after them.", "structure": {"origin_choice": 2, "cell": {"a": 12.691, "b": 12.835, "c": 6.192}, "sites": [["Cs", "4e", 0.25, 0.0737, 0.4832], ["Cs", "4f", 0.5719, 0.25, 0.4926], ["U", "4c", 0, 0, 0], ["P", "4e", 0.25, 0.6328, 0.9938], ["P", "4f", 0.1313, 0.25, 0.9879], ["O", "2a", 0.25, 0.25, 0.0862], ["O", "2b", 0.25, 0.75, 0.0909], ["O", "4e", 0.25, 0.6331, 0.754], ["O", "4f", 0.1325, 0.25, 0.7483], ["O", "8g", 0.0453, 0.0118, 0.7274], ["O", "8g", 0.0811, 0.1535, 0.0942], ["O", "8g", 0.1515, 0.5849, 0.1004]], "relaxed_in": "r²SCAN", "starting_structure": "a calculated one from the Materials Project"}, "values": {"r²SCAN_gap_without_the_coupling_eV": 2.53, "r²SCAN_gap_with_the_coupling_eV": 2.32, "valence_top_at": "Γ", "conduction_bottom_at": "Γ", "valence_spin_splitting_meV": 0, "valence_spin_splitting_coefficient_α_eV_Å": 0, "conduction_spin_splitting_meV": 0, "conduction_spin_splitting_coefficient_α_eV_Å": 0}, "ground_state": {"method": "r²SCAN", "program": "dft", "energy_above_hull_meV_per_atom": 0, "magnetic_order": "none"}, "notes_on_the_results": {"notes": ["Without the coupling, the valence edge at Γ has three levels within 89 meV. With it, the second pair of levels there lies 80 meV lower than the first, and the third 132 meV lower. The closest fit to one threefold level has a split-off energy of 69 meV. That doesn't count as a value, since without the coupling another level lies only 106 meV beyond them, and may be among those pairs.", "Without the coupling, the conduction edge isn't a threefold level that lies clear of the other bands, so it gets no split-off energy.", "The remaining notes are on the crystal's structure and ground state.", "The ground state's band edges weren't searched for again with spin–orbit coupling, so its gap with that may be too wide."]}, "run_times": {"this_property": ["r²SCAN+SOC single point with band energies (56 atoms, 12 k-points, with a search for the band edges over many further k-points): 73 s on 16 vCPUs (AMD EPYC)."]}}